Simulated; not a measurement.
{"material": "amorphous Zr₀.₈Sr₀.₂O₁.₈ on GaN", "family": "amorphous insulators on GaN and silicon carbide", "design": {"channel": "GaN", "host": "Zr", "guest": "Sr", "share": 0.2, "nitrogen": 0}, "what": "one periodic stack of amorphous Zr₀.₈Sr₀.₂O₁.₈ and GaN(0001), with two interfaces", "formula": "Ga120Sr7Zr28H18N120O72", "method": "Quenched from the melt with the learned potential PET-MAD, and partly relaxed in r²SCAN with the channel's inner planes held. The barriers use this stack's line-up, HSE06 edges for the channel, and dielectric-dependent PBE0 edges for the vibrating glass. The channel is two mirrored halves, whose backs are capped with hydrogen and face each other across a gap.", "check_against_measurements": {"summary": "Barriers for holes were compared with 18 photoemission values from three groups, mostly of simple oxides on GaN. A change of insulator within one group's values was 0.63 eV off, against 1.03 eV for predicting no change, but among the metal oxides alone it was hardly better than predicting no change. Barriers for electrons failed the same check (1.6 eV off, no better than no change), and oxynitrides, the interface's own dipole and the other properties are unchecked.", "properties": {"barrier for holes": {"bar": "missed, with an error in a change of 0.63 eV, where 0.5 was allowed and predicting no change gives 1.03", "least_change_taken_as_resolved": "0.65 eV"}}, "failed": {"barrier for electrons": "an error in a change of 1.63 eV, against a bar of 0.50 and 1.60 for predicting no change"}}, "known_limit": "Against 12 measured cases on GaN and SiC, ten of this method's conduction edges were within about 0.8 eV, as often high as low. MgO's was about 3 eV too low, and that of an oxide of Al and Ti 1.5 eV too high. So a change in the barrier for electrons between insulators was no better than predicting none.", "caveats": ["By our own rule, a cell is partly crystallised if its cations' strongest Bragg peak is over half a perfect crystal's. Glassy ones have 0.15 to 0.4 of it, and some lie between.", "The hybrid's gaps of these glasses can miss those of real films by about 2 eV either way. Silica's is 9.9 eV against a measured 8.9 (Afanas'ev and Stesmans, 2000), and MgO's barriers on GaN are 2.3 eV for holes and 0.1 for electrons, against a measured 1.2 and 2.8 (Supardan and colleagues, 2019)."], "against_photoemission": "This very pair wasn't compared. In the check's ZrO₂ on GaN, the insulator's conduction edge over the channel's valence edge is 0.32 eV below one group's measured value, and the barrier for holes is 0.75 eV above one group's measured value. This design may miss by another amount.", "quench_ps": 13.8, "partly_crystallised": false, "strongest_bragg_peak_of_the_cations": 0.408, "barriers_ev": {"electrons": 1.446, "holes": 1.225}, "r2scan_gap_at_one_k_point_ev": 2.281, "largest_force_left_ev_angstrom": 0.043, "structure_from_learned_potential": {"lattice_angstrom": [[9.567, 5.524, 0.0], [-9.567, 5.524, 0.0], [0.0, 0.0, 44.801]], "sites_fractional": [["Ga", 0.9941, 0.5007, 0.6261], ["Ga", 0.1666, 0.8345, 0.6267], ["Ga", 0.003, 0.0115, 0.6276], ["Ga", 0.1682, 0.3387, 0.6262], ["Ga", 0.3383, 0.6757, 0.6254], ["Ga", 0.3282, 0.1626, 0.6259], ["Ga", 0.5012, 0.505, 0.617], ["Ga", 0.6669, 0.8393, 0.6263], ["Ga", 0.4978, 0.0006, 0.6271], ["Ga", 0.6678, 0.3387, 0.6263], ["Ga", 0.8338, 0.6689, 0.6249], ["Ga", 0.8344, 0.1712, 0.6286], ["N", 0.1655, 0.6662, 0.6122], ["N", 0.3339, 0.0004, 0.6112], ["N", 0.1685, 0.1728, 0.6115], ["N", 0.3338, 0.5053, 0.6112], ["N", 0.5034, 0.8401, 0.6109], ["N", 0.4978, 0.3345, 0.6122], ["N", 0.6675, 0.673, 0.6109], ["N", 0.8336, 0.0052, 0.6126], ["N", 0.6662, 0.1694, 0.6133], ["N", 0.8302, 0.5018, 0.6103], ["N", 0.0008, 0.8405, 0.6131], ["N", 0.9995, 0.3357, 0.6124], ["Ga", 0.166, 0.6666, 0.5687], ["Ga", 0.3337, 0.9994, 0.5683], ["Ga", 0.1665, 0.167, 0.5684], ["Ga", 0.3308, 0.5004, 0.5671], ["Ga", 0.5008, 0.8348, 0.568], ["Ga", 0.4998, 0.331, 0.5675], ["Ga", 0.6691, 0.6699, 0.567], ["Ga", 0.8339, 0.0015, 0.569], ["Ga", 0.6669, 0.1662, 0.5692], ["Ga", 0.8331, 0.4999, 0.5677], ["Ga", 0.0011, 0.8353, 0.569], ["Ga", 0.9991, 0.3332, 0.5688], ["N", 0.0, 0.5, 0.554], ["N", 0.1667, 0.8333, 0.554], ["N", 0.0, 0.0, 0.554], ["N", 0.1667, 0.3333, 0.554], ["N", 0.3333, 0.6667, 0.554], ["N", 0.3333, 0.1667, 0.554], ["N", 0.5, 0.5, 0.554], ["N", 0.6667, 0.8333, 0.554], ["N", 0.5, 0.0, 0.554], ["N", 0.6667, 0.3333, 0.554], ["N", 0.8333, 0.6667, 0.554], ["N", 0.8333, 0.1667, 0.554], ["Ga", 0.0, 0.5, 0.5103], ["Ga", 0.1667, 0.8333, 0.5103], ["Ga", 0.0, 0.0, 0.5103], ["Ga", 0.1667, 0.3333, 0.5103], ["Ga", 0.3333, 0.6667, 0.5103], ["Ga", 0.3333, 0.1667, 0.5103], ["Ga", 0.5, 0.5, 0.5103], ["Ga", 0.6667, 0.8333, 0.5103], ["Ga", 0.5, 0.0, 0.5103], ["Ga", 0.6667, 0.3333, 0.5103], ["Ga", 0.8333, 0.6667, 0.5103], ["Ga", 0.8333, 0.1667, 0.5103], ["N", 0.1667, 0.6667, 0.496], ["N", 0.3333, 1.0, 0.496], ["N", 0.1667, 0.1667, 0.496], ["N", 0.3333, 0.5, 0.496], ["N", 0.5, 0.8333, 0.496], ["N", 0.5, 0.3333, 0.496], ["N", 0.6667, 0.6667, 0.496], ["N", 0.8333, 1.0, 0.496], ["N", 0.6667, 0.1667, 0.496], ["N", 0.8333, 0.5, 0.496], ["N", 0.0, 0.8333, 0.496], ["N", 1.0, 0.3333, 0.496], ["Ga", 0.1667, 0.6667, 0.4524], ["Ga", 0.3333, 1.0, 0.4524], ["Ga", 0.1667, 0.1667, 0.4524], ["Ga", 0.3333, 0.5, 0.4524], ["Ga", 0.5, 0.8333, 0.4524], ["Ga", 0.5, 0.3333, 0.4524], ["Ga", 0.6667, 0.6667, 0.4524], ["Ga", 0.8333, 1.0, 0.4524], ["Ga", 0.6667, 0.1667, 0.4524], ["Ga", 0.8333, 0.5, 0.4524], ["Ga", 0.0, 0.8333, 0.4524], ["Ga", 1.0, 0.3333, 0.4524], ["N", 0.0, 0.5, 0.4381], ["N", 0.1667, 0.8333, 0.4381], ["N", 0.0, 0.0, 0.4381], ["N", 0.1667, 0.3333, 0.4381], ["N", 0.3333, 0.6667, 0.4381], ["N", 0.3333, 0.1667, 0.4381], ["N", 0.5, 0.5, 0.4381], ["N", 0.6667, 0.8333, 0.4381], ["N", 0.5, 0.0, 0.4381], ["N", 0.6667, 0.3333, 0.4381], ["N", 0.8333, 0.6667, 0.4381], ["N", 0.8333, 0.1667, 0.4381], ["Ga", 0.0, 0.5, 0.3944], ["Ga", 0.1667, 0.8333, 0.3944], ["Ga", 0.0, 0.0, 0.3944], ["Ga", 0.1667, 0.3333, 0.3944], ["Ga", 0.3333, 0.6667, 0.3944], ["Ga", 0.3333, 0.1667, 0.3944], ["Ga", 0.5, 0.5, 0.3944], ["Ga", 0.6667, 0.8333, 0.3944], ["Ga", 0.5, 0.0, 0.3944], ["Ga", 0.6667, 0.3333, 0.3944], ["Ga", 0.8333, 0.6667, 0.3944], ["Ga", 0.8333, 0.1667, 0.3944], ["N", 0.1667, 0.6667, 0.3801], ["N", 0.3333, 1.0, 0.3801], ["N", 0.1667, 0.1667, 0.3801], ["N", 0.3333, 0.5, 0.3801], ["N", 0.5, 0.8333, 0.3801], ["N", 0.5, 0.3333, 0.3801], ["N", 0.6667, 0.6667, 0.3801], ["N", 0.8333, 1.0, 0.3801], ["N", 0.6667, 0.1667, 0.3801], ["N", 0.8333, 0.5, 0.3801], ["N", 0.0, 0.8333, 0.3801], ["N", 1.0, 0.3333, 0.3801], ["H", 0.3333, 1.0, 0.3573], ["H", 0.1667, 0.1667, 0.3573], ["H", 0.3333, 0.5, 0.3573], ["H", 0.5, 0.8333, 0.3573], ["H", 0.6667, 0.6667, 0.3573], ["H", 0.6667, 0.1667, 0.3573], ["H", 0.8333, 0.5, 0.3573], ["H", 0.0, 0.8333, 0.3573], ["H", 1.0, 0.3333, 0.3573], ["Ga", 0.004, 0.4956, 0.9984], ["Ga", 0.1657, 0.8258, 0.9977], ["Ga", 0.0014, 0.9951, 0.0004], ["Ga", 0.1637, 0.3246, 0.9992], ["Ga", 0.3323, 0.6606, 0.0012], ["Ga", 0.3339, 0.1675, 0.0008], ["Ga", 0.5023, 0.4998, 0.0027], ["Ga", 0.6726, 0.8311, 0.9985], ["Ga", 0.5009, 0.9979, 0.0071], ["Ga", 0.6659, 0.3298, 0.9993], ["Ga", 0.8347, 0.6644, 0.998], ["Ga", 0.8357, 0.166, 0.9985], ["N", 0.1674, 0.6628, 0.0145], ["N", 0.3321, 0.9971, 0.0132], ["N", 0.1662, 0.1618, 0.0151], ["N", 0.3303, 0.4933, 0.0144], ["N", 0.5027, 0.8302, 0.0137], ["N", 0.5006, 0.3314, 0.0154], ["N", 0.6702, 0.6665, 0.0149], ["N", 0.8343, 0.9987, 0.0134], ["N", 0.6682, 0.1645, 0.0145], ["N", 0.8358, 0.4966, 0.0123], ["N", 0.003, 0.8288, 0.014], ["N", 0.0009, 0.3304, 0.0145], ["Ga", 0.166, 0.6659, 0.0577], ["Ga", 0.3309, 0.9993, 0.0582], ["Ga", 0.1662, 0.1664, 0.0581], ["Ga", 0.3321, 0.4981, 0.058], ["Ga", 0.5008, 0.8313, 0.0584], ["Ga", 0.5003, 0.333, 0.0583], ["Ga", 0.6681, 0.6671, 0.058], ["Ga", 0.8336, 0.0002, 0.0573], ["Ga", 0.6691, 0.1685, 0.0585], ["Ga", 0.8344, 0.5003, 0.0567], ["Ga", 0.0002, 0.8323, 0.0574], ["Ga", 0.0006, 0.3336, 0.0575], ["N", 0.0, 0.5, 0.0723], ["N", 0.1667, 0.8333, 0.0723], ["N", 0.0, 0.0, 0.0723], ["N", 0.1667, 0.3333, 0.0723], ["N", 0.3333, 0.6667, 0.0723], ["N", 0.3333, 0.1667, 0.0723], ["N", 0.5, 0.5, 0.0723], ["N", 0.6667, 0.8333, 0.0723], ["N", 0.5, 0.0, 0.0723], ["N", 0.6667, 0.3333, 0.0723], ["N", 0.8333, 0.6667, 0.0723], ["N", 0.8333, 0.1667, 0.0723], ["Ga", 0.0, 0.5, 0.1159], ["Ga", 0.1667, 0.8333, 0.1159], ["Ga", 0.0, 0.0, 0.1159], ["Ga", 0.1667, 0.3333, 0.1159], ["Ga", 0.3333, 0.6667, 0.1159], ["Ga", 0.3333, 0.1667, 0.1159], ["Ga", 0.5, 0.5, 0.1159], ["Ga", 0.6667, 0.8333, 0.1159], ["Ga", 0.5, 0.0, 0.1159], ["Ga", 0.6667, 0.3333, 0.1159], ["Ga", 0.8333, 0.6667, 0.1159], ["Ga", 0.8333, 0.1667, 0.1159], ["N", 0.1667, 0.6667, 0.1302], ["N", 0.3333, 1.0, 0.1302], ["N", 0.1667, 0.1667, 0.1302], ["N", 0.3333, 0.5, 0.1302], ["N", 0.5, 0.8333, 0.1302], ["N", 0.5, 0.3333, 0.1302], ["N", 0.6667, 0.6667, 0.1302], ["N", 0.8333, 1.0, 0.1302], ["N", 0.6667, 0.1667, 0.1302], ["N", 0.8333, 0.5, 0.1302], ["N", 0.0, 0.8333, 0.1302], ["N", 1.0, 0.3333, 0.1302], ["Ga", 0.1667, 0.6667, 0.1739], ["Ga", 0.3333, 1.0, 0.1739], ["Ga", 0.1667, 0.1667, 0.1739], ["Ga", 0.3333, 0.5, 0.1739], ["Ga", 0.5, 0.8333, 0.1739], ["Ga", 0.5, 0.3333, 0.1739], ["Ga", 0.6667, 0.6667, 0.1739], ["Ga", 0.8333, 1.0, 0.1739], ["Ga", 0.6667, 0.1667, 0.1739], ["Ga", 0.8333, 0.5, 0.1739], ["Ga", 0.0, 0.8333, 0.1739], ["Ga", 1.0, 0.3333, 0.1739], ["N", 0.0, 0.5, 0.1882], ["N", 0.1667, 0.8333, 0.1882], ["N", 0.0, 0.0, 0.1882], ["N", 0.1667, 0.3333, 0.1882], ["N", 0.3333, 0.6667, 0.1882], ["N", 0.3333, 0.1667, 0.1882], ["N", 0.5, 0.5, 0.1882], ["N", 0.6667, 0.8333, 0.1882], ["N", 0.5, 0.0, 0.1882], ["N", 0.6667, 0.3333, 0.1882], ["N", 0.8333, 0.6667, 0.1882], ["N", 0.8333, 0.1667, 0.1882], ["Ga", 0.0, 0.5, 0.2319], ["Ga", 0.1667, 0.8333, 0.2319], ["Ga", 0.0, 0.0, 0.2319], ["Ga", 0.1667, 0.3333, 0.2319], ["Ga", 0.3333, 0.6667, 0.2319], ["Ga", 0.3333, 0.1667, 0.2319], ["Ga", 0.5, 0.5, 0.2319], ["Ga", 0.6667, 0.8333, 0.2319], ["Ga", 0.5, 0.0, 0.2319], ["Ga", 0.6667, 0.3333, 0.2319], ["Ga", 0.8333, 0.6667, 0.2319], ["Ga", 0.8333, 0.1667, 0.2319], ["N", 0.1667, 0.6667, 0.2462], ["N", 0.3333, 1.0, 0.2462], ["N", 0.1667, 0.1667, 0.2462], ["N", 0.3333, 0.5, 0.2462], ["N", 0.5, 0.8333, 0.2462], ["N", 0.5, 0.3333, 0.2462], ["N", 0.6667, 0.6667, 0.2462], ["N", 0.8333, 1.0, 0.2462], ["N", 0.6667, 0.1667, 0.2462], ["N", 0.8333, 0.5, 0.2462], ["N", 0.0, 0.8333, 0.2462], ["N", 1.0, 0.3333, 0.2462], ["H", 0.3333, 1.0, 0.2689], ["H", 0.1667, 0.1667, 0.2689], ["H", 0.3333, 0.5, 0.2689], ["H", 0.5, 0.8333, 0.2689], ["H", 0.6667, 0.6667, 0.2689], ["H", 0.6667, 0.1667, 0.2689], ["H", 0.8333, 0.5, 0.2689], ["H", 0.0, 0.8333, 0.2689], ["H", 1.0, 0.3333, 0.2689], ["O", 0.0778, 0.9484, 0.9052], ["O", 0.772, 0.6407, 0.8348], ["Zr", 0.3889, 0.8428, 0.8704], ["O", 0.4994, 0.9973, 0.6695], ["O", 0.4851, 0.1664, 0.8108], ["O", 0.9747, 0.4115, 0.8118], ["Zr", 0.0681, 0.813, 0.8732], ["O", 0.0969, 0.4921, 0.9013], ["Zr", 0.9948, 0.3108, 0.9322], ["O", 0.1783, 0.3578, 0.667], ["O", 0.1524, 0.6255, 0.7656], ["O", 0.9206, 0.0358, 0.7884], ["O", 0.6463, 0.4115, 0.9024], ["Zr", 0.0274, 0.2181, 0.6934], ["O", 0.6753, 0.7375, 0.9023], ["O", 0.9872, 0.6636, 0.7186], ["O", 0.1861, 0.8389, 0.6668], ["O", 0.1838, 0.8004, 0.958], ["O", 0.8818, 0.7, 0.8931], ["O", 0.1315, 0.2594, 0.903], ["O", 0.5602, 0.9132, 0.7808], ["O", 0.6992, 0.7293, 0.7831], ["O", 0.6245, 0.3078, 0.96], ["Zr", 0.5814, 0.6212, 0.7473], ["Sr", 0.5858, 0.2987, 0.7612], ["O", 0.0503, 0.8955, 0.8325], ["O", 0.6359, 0.0166, 0.7193], ["O", 0.6758, 0.5505, 0.7197], ["O", 0.8404, 0.1962, 0.9588], ["O", 0.3097, 0.8359, 0.7234], ["Zr", 0.1995, 0.665, 0.9326], ["O", 0.5045, 0.5078, 0.9613], ["O", 0.0202, 0.608, 0.8517], ["Zr", 0.511, 0.6685, 0.9336], ["O", 0.4555, 0.4952, 0.9061], ["O", 0.405, 0.7326, 0.9047], ["O", 0.4367, 0.4096, 0.7522], ["Zr", 0.3134, 0.9918, 0.6946], ["O", 0.0039, 0.0542, 0.6676], ["Sr", 0.529, 0.6487, 0.8241], ["Zr", 0.8663, 0.8472, 0.811], ["O", 0.1574, 0.9705, 0.7247], ["O", 0.9619, 0.5023, 0.666], ["O", 0.1931, 0.242, 0.724], ["Zr", 0.6687, 0.5724, 0.8805], ["O", 0.0426, 0.4937, 0.9573], ["Zr", 0.7965, 0.0428, 0.8766], ["Zr", 0.0011, 0.4022, 0.8621], ["Zr", 0.8583, 0.5176, 0.8225], ["O", 0.2076, 0.7792, 0.895], ["Zr", 0.0783, 0.063, 0.7534], ["O", 0.6588, 0.3411, 0.6676], ["O", 0.399, 0.6099, 0.777], ["O", 0.8401, 0.1903, 0.6706], ["Sr", 0.4305, 0.3531, 0.6952], ["O", 0.674, 0.8171, 0.9572], ["O", 0.8074, 0.6499, 0.6647], ["O", 0.2645, 0.8949, 0.7866], ["O", 0.8694, 0.2498, 0.8922], ["Zr", 0.8688, 0.8291, 0.9285], ["O", 0.07, 0.3932, 0.7261], ["O", 0.7588, 0.895, 0.8411], ["O", 0.9194, 0.0578, 0.7276], ["O", 0.374, 0.7514, 0.8306], ["O", 0.3746, 0.6994, 0.6651], ["Zr", 0.1003, 0.228, 0.8182], ["O", 0.6639, 0.8109, 0.7272], ["Zr", 0.3544, 0.7674, 0.7862], ["O", 0.5896, 0.0078, 0.8702], ["O", 0.4078, 0.5991, 0.718], ["Zr", 0.5028, 0.3502, 0.937], ["Sr", 0.868, 0.8417, 0.697], ["O", 0.3479, 0.6576, 0.9597], ["Zr", 0.2629, 0.4346, 0.7477], ["O", 0.927, 0.1782, 0.8429], ["Sr", 0.6911, 0.1246, 0.817], ["Zr", 0.9572, 0.3995, 0.7667], ["Zr", 0.1604, 0.1287, 0.931], ["Zr", 0.2818, 0.0489, 0.8166], ["O", 0.2378, 0.1923, 0.8433], ["O", 0.0095, 0.9857, 0.9594], ["O", 0.1197, 0.3345, 0.78], ["Zr", 0.7381, 0.9947, 0.7547], ["O", 0.9929, 0.8535, 0.7695], ["O", 0.3524, 0.2197, 0.903], ["O", 0.7632, 0.3492, 0.8462], ["O", 0.3239, 0.1443, 0.6661], ["O", 0.1854, 0.4016, 0.8468], ["Sr", 0.5326, 0.2138, 0.869], ["Zr", 0.12, 0.7891, 0.7497], ["O", 0.8284, 0.4805, 0.7778], ["O", 0.3103, 0.9677, 0.8556], ["Zr", 0.5198, 0.8176, 0.6957], ["O", 0.4991, 0.4509, 0.8522], ["O", 0.2046, 0.1461, 0.7881], ["Zr", 0.6637, 0.1843, 0.6948], ["O", 0.1374, 0.285, 0.9585], ["O", 0.4868, 0.1687, 0.7149], ["O", 0.8745, 0.0119, 0.9108], ["O", 0.666, 0.8392, 0.6674], ["Sr", 0.1696, 0.6085, 0.6948], ["O", 0.7962, 0.1946, 0.768], ["Zr", 0.8244, 0.5188, 0.6941], ["O", 0.8386, 0.6858, 0.9578], ["O", 0.785, 0.3468, 0.7212], ["O", 0.3274, 0.1838, 0.9595], ["Zr", 0.3075, 0.3493, 0.8762]]}, "structure_after_r2scan": {"lattice_angstrom": [[9.567, 5.524, 0.0], [-9.567, 5.524, 0.0], [0.0, 0.0, 44.801]], "sites_fractional": [["Ga", 0.9938, 0.5008, 0.6264], ["Ga", 0.166, 0.8341, 0.6271], ["Ga", 0.0023, 0.0106, 0.6279], ["Ga", 0.1676, 0.3382, 0.6266], ["Ga", 0.3374, 0.6754, 0.6259], ["Ga", 0.3277, 0.162, 0.6261], ["Ga", 0.5012, 0.5054, 0.6171], ["Ga", 0.665, 0.8391, 0.6273], ["Ga", 0.4977, 0.0006, 0.6272], ["Ga", 0.6674, 0.3391, 0.6264], ["Ga", 0.8337, 0.6689, 0.625], ["Ga", 0.8346, 0.1711, 0.6288], ["N", 0.165, 0.6662, 0.6124], ["N", 0.3335, 1.0, 0.6114], ["N", 0.168, 0.1725, 0.6117], ["N", 0.3332, 0.5051, 0.6115], ["N", 0.5024, 0.8397, 0.6111], ["N", 0.4973, 0.3343, 0.6122], ["N", 0.6675, 0.6738, 0.6112], ["N", 0.8327, 0.0046, 0.6129], ["N", 0.6666, 0.1699, 0.6135], ["N", 0.83, 0.5019, 0.6104], ["N", 0.0008, 0.8406, 0.6131], ["N", 0.9993, 0.3357, 0.6125], ["Ga", 0.166, 0.6666, 0.5689], ["Ga", 0.3336, 0.9992, 0.5685], ["Ga", 0.1663, 0.167, 0.5686], ["Ga", 0.3306, 0.5004, 0.5674], ["Ga", 0.5008, 0.8348, 0.5683], ["Ga", 0.4997, 0.331, 0.5677], ["Ga", 0.6693, 0.6703, 0.5673], ["Ga", 0.8336, 0.0013, 0.5693], ["Ga", 0.667, 0.1663, 0.5694], ["Ga", 0.8333, 0.5, 0.5678], ["Ga", 0.0012, 0.8355, 0.5691], ["Ga", 0.9991, 0.3332, 0.569], ["N", 0.0, 0.5, 0.554], ["N", 0.1667, 0.8333, 0.554], ["N", 0.0, 0.0, 0.554], ["N", 0.1667, 0.3333, 0.554], ["N", 0.3333, 0.6667, 0.554], ["N", 0.3333, 0.1667, 0.554], ["N", 0.5, 0.5, 0.554], ["N", 0.6667, 0.8333, 0.554], ["N", 0.5, 0.0, 0.554], ["N", 0.6667, 0.3333, 0.554], ["N", 0.8333, 0.6667, 0.554], ["N", 0.8333, 0.1667, 0.554], ["Ga", 0.0, 0.5, 0.5103], ["Ga", 0.1667, 0.8333, 0.5103], ["Ga", 0.0, 0.0, 0.5103], ["Ga", 0.1667, 0.3333, 0.5103], ["Ga", 0.3333, 0.6667, 0.5103], ["Ga", 0.3333, 0.1667, 0.5103], ["Ga", 0.5, 0.5, 0.5103], ["Ga", 0.6667, 0.8333, 0.5103], ["Ga", 0.5, 0.0, 0.5103], ["Ga", 0.6667, 0.3333, 0.5103], ["Ga", 0.8333, 0.6667, 0.5103], ["Ga", 0.8333, 0.1667, 0.5103], ["N", 0.1667, 0.6667, 0.496], ["N", 0.3333, 1.0, 0.496], ["N", 0.1667, 0.1667, 0.496], ["N", 0.3333, 0.5, 0.496], ["N", 0.5, 0.8333, 0.496], ["N", 0.5, 0.3333, 0.496], ["N", 0.6667, 0.6667, 0.496], ["N", 0.8333, 1.0, 0.496], ["N", 0.6667, 0.1667, 0.496], ["N", 0.8333, 0.5, 0.496], ["N", 0.0, 0.8333, 0.496], ["N", 1.0, 0.3333, 0.496], ["Ga", 0.1667, 0.6667, 0.4524], ["Ga", 0.3333, 1.0, 0.4524], ["Ga", 0.1667, 0.1667, 0.4524], ["Ga", 0.3333, 0.5, 0.4524], ["Ga", 0.5, 0.8333, 0.4524], ["Ga", 0.5, 0.3333, 0.4524], ["Ga", 0.6667, 0.6667, 0.4524], ["Ga", 0.8333, 1.0, 0.4524], ["Ga", 0.6667, 0.1667, 0.4524], ["Ga", 0.8333, 0.5, 0.4524], ["Ga", 0.0, 0.8333, 0.4524], ["Ga", 1.0, 0.3333, 0.4524], ["N", 0.0, 0.5, 0.4381], ["N", 0.1667, 0.8333, 0.4381], ["N", 0.0, 0.0, 0.4381], ["N", 0.1667, 0.3333, 0.4381], ["N", 0.3333, 0.6667, 0.4381], ["N", 0.3333, 0.1667, 0.4381], ["N", 0.5, 0.5, 0.4381], ["N", 0.6667, 0.8333, 0.4381], ["N", 0.5, 0.0, 0.4381], ["N", 0.6667, 0.3333, 0.4381], ["N", 0.8333, 0.6667, 0.4381], ["N", 0.8333, 0.1667, 0.4381], ["Ga", 0.0, 0.5, 0.3944], ["Ga", 0.1667, 0.8333, 0.3944], ["Ga", 0.0, 0.0, 0.3944], ["Ga", 0.1667, 0.3333, 0.3944], ["Ga", 0.3333, 0.6667, 0.3944], ["Ga", 0.3333, 0.1667, 0.3944], ["Ga", 0.5, 0.5, 0.3944], ["Ga", 0.6667, 0.8333, 0.3944], ["Ga", 0.5, 0.0, 0.3944], ["Ga", 0.6667, 0.3333, 0.3944], ["Ga", 0.8333, 0.6667, 0.3944], ["Ga", 0.8333, 0.1667, 0.3944], ["N", 0.1667, 0.6667, 0.3801], ["N", 0.3333, 1.0, 0.3801], ["N", 0.1667, 0.1667, 0.3801], ["N", 0.3333, 0.5, 0.3801], ["N", 0.5, 0.8333, 0.3801], ["N", 0.5, 0.3333, 0.3801], ["N", 0.6667, 0.6667, 0.3801], ["N", 0.8333, 1.0, 0.3801], ["N", 0.6667, 0.1667, 0.3801], ["N", 0.8333, 0.5, 0.3801], ["N", 0.0, 0.8333, 0.3801], ["N", 1.0, 0.3333, 0.3801], ["H", 0.3333, 1.0, 0.3573], ["H", 0.1667, 0.1667, 0.3573], ["H", 0.3333, 0.5, 0.3573], ["H", 0.5, 0.8333, 0.3573], ["H", 0.6667, 0.6667, 0.3573], ["H", 0.6667, 0.1667, 0.3573], ["H", 0.8333, 0.5, 0.3573], ["H", 0.0, 0.8333, 0.3573], ["H", 1.0, 0.3333, 0.3573], ["Ga", 0.0038, 0.4952, 0.9985], ["Ga", 0.1653, 0.8252, 0.998], ["Ga", 0.0014, 0.9949, 0.0004], ["Ga", 0.1624, 0.3236, 0.9992], ["Ga", 0.3317, 0.66, 0.0011], ["Ga", 0.3333, 0.1674, 0.0007], ["Ga", 0.5017, 0.4993, 0.0027], ["Ga", 0.6717, 0.8306, 0.9986], ["Ga", 0.5005, 0.9981, 0.0068], ["Ga", 0.6653, 0.3296, 0.9995], ["Ga", 0.8341, 0.6645, 0.9984], ["Ga", 0.8352, 0.166, 0.9986], ["N", 0.1673, 0.6622, 0.0147], ["N", 0.3318, 0.9971, 0.0134], ["N", 0.1657, 0.1615, 0.0152], ["N", 0.3297, 0.4927, 0.0144], ["N", 0.5021, 0.8302, 0.0137], ["N", 0.4999, 0.3312, 0.0155], ["N", 0.6695, 0.6662, 0.015], ["N", 0.8342, 0.9984, 0.0134], ["N", 0.6679, 0.1643, 0.0146], ["N", 0.8356, 0.4965, 0.0125], ["N", 0.0027, 0.8285, 0.0142], ["N", 0.0005, 0.3301, 0.0146], ["Ga", 0.1659, 0.6658, 0.0577], ["Ga", 0.3309, 0.9994, 0.0581], ["Ga", 0.1661, 0.1664, 0.058], ["Ga", 0.3319, 0.498, 0.0579], ["Ga", 0.5007, 0.8313, 0.0583], ["Ga", 0.5001, 0.3331, 0.0583], ["Ga", 0.668, 0.6671, 0.058], ["Ga", 0.8337, 0.0002, 0.0572], ["Ga", 0.6689, 0.1684, 0.0584], ["Ga", 0.8344, 0.5003, 0.0567], ["Ga", 0.0002, 0.8324, 0.0574], ["Ga", 0.0006, 0.3335, 0.0575], ["N", 0.0, 0.5, 0.0723], ["N", 0.1667, 0.8333, 0.0723], ["N", 0.0, 0.0, 0.0723], ["N", 0.1667, 0.3333, 0.0723], ["N", 0.3333, 0.6667, 0.0723], ["N", 0.3333, 0.1667, 0.0723], ["N", 0.5, 0.5, 0.0723], ["N", 0.6667, 0.8333, 0.0723], ["N", 0.5, 0.0, 0.0723], ["N", 0.6667, 0.3333, 0.0723], ["N", 0.8333, 0.6667, 0.0723], ["N", 0.8333, 0.1667, 0.0723], ["Ga", 0.0, 0.5, 0.1159], ["Ga", 0.1667, 0.8333, 0.1159], ["Ga", 0.0, 0.0, 0.1159], ["Ga", 0.1667, 0.3333, 0.1159], ["Ga", 0.3333, 0.6667, 0.1159], ["Ga", 0.3333, 0.1667, 0.1159], ["Ga", 0.5, 0.5, 0.1159], ["Ga", 0.6667, 0.8333, 0.1159], ["Ga", 0.5, 0.0, 0.1159], ["Ga", 0.6667, 0.3333, 0.1159], ["Ga", 0.8333, 0.6667, 0.1159], ["Ga", 0.8333, 0.1667, 0.1159], ["N", 0.1667, 0.6667, 0.1302], ["N", 0.3333, 1.0, 0.1302], ["N", 0.1667, 0.1667, 0.1302], ["N", 0.3333, 0.5, 0.1302], ["N", 0.5, 0.8333, 0.1302], ["N", 0.5, 0.3333, 0.1302], ["N", 0.6667, 0.6667, 0.1302], ["N", 0.8333, 1.0, 0.1302], ["N", 0.6667, 0.1667, 0.1302], ["N", 0.8333, 0.5, 0.1302], ["N", 0.0, 0.8333, 0.1302], ["N", 1.0, 0.3333, 0.1302], ["Ga", 0.1667, 0.6667, 0.1739], ["Ga", 0.3333, 1.0, 0.1739], ["Ga", 0.1667, 0.1667, 0.1739], ["Ga", 0.3333, 0.5, 0.1739], ["Ga", 0.5, 0.8333, 0.1739], ["Ga", 0.5, 0.3333, 0.1739], ["Ga", 0.6667, 0.6667, 0.1739], ["Ga", 0.8333, 1.0, 0.1739], ["Ga", 0.6667, 0.1667, 0.1739], ["Ga", 0.8333, 0.5, 0.1739], ["Ga", 0.0, 0.8333, 0.1739], ["Ga", 1.0, 0.3333, 0.1739], ["N", 0.0, 0.5, 0.1882], ["N", 0.1667, 0.8333, 0.1882], ["N", 0.0, 0.0, 0.1882], ["N", 0.1667, 0.3333, 0.1882], ["N", 0.3333, 0.6667, 0.1882], ["N", 0.3333, 0.1667, 0.1882], ["N", 0.5, 0.5, 0.1882], ["N", 0.6667, 0.8333, 0.1882], ["N", 0.5, 0.0, 0.1882], ["N", 0.6667, 0.3333, 0.1882], ["N", 0.8333, 0.6667, 0.1882], ["N", 0.8333, 0.1667, 0.1882], ["Ga", 0.0, 0.5, 0.2319], ["Ga", 0.1667, 0.8333, 0.2319], ["Ga", 0.0, 0.0, 0.2319], ["Ga", 0.1667, 0.3333, 0.2319], ["Ga", 0.3333, 0.6667, 0.2319], ["Ga", 0.3333, 0.1667, 0.2319], ["Ga", 0.5, 0.5, 0.2319], ["Ga", 0.6667, 0.8333, 0.2319], ["Ga", 0.5, 0.0, 0.2319], ["Ga", 0.6667, 0.3333, 0.2319], ["Ga", 0.8333, 0.6667, 0.2319], ["Ga", 0.8333, 0.1667, 0.2319], ["N", 0.1667, 0.6667, 0.2462], ["N", 0.3333, 1.0, 0.2462], ["N", 0.1667, 0.1667, 0.2462], ["N", 0.3333, 0.5, 0.2462], ["N", 0.5, 0.8333, 0.2462], ["N", 0.5, 0.3333, 0.2462], ["N", 0.6667, 0.6667, 0.2462], ["N", 0.8333, 1.0, 0.2462], ["N", 0.6667, 0.1667, 0.2462], ["N", 0.8333, 0.5, 0.2462], ["N", 0.0, 0.8333, 0.2462], ["N", 1.0, 0.3333, 0.2462], ["H", 0.3333, 1.0, 0.2689], ["H", 0.1667, 0.1667, 0.2689], ["H", 0.3333, 0.5, 0.2689], ["H", 0.5, 0.8333, 0.2689], ["H", 0.6667, 0.6667, 0.2689], ["H", 0.6667, 0.1667, 0.2689], ["H", 0.8333, 0.5, 0.2689], ["H", 0.0, 0.8333, 0.2689], ["H", 1.0, 0.3333, 0.2689], ["O", 0.0773, 0.9451, 0.9055], ["O", 0.7737, 0.6389, 0.836], ["Zr", 0.3892, 0.8404, 0.8705], ["O", 0.4992, 0.9993, 0.6694], ["O", 0.4832, 0.1609, 0.8112], ["O", 0.982, 0.4188, 0.8124], ["Zr", 0.0679, 0.8094, 0.8733], ["O", 0.0951, 0.4904, 0.9018], ["Zr", 0.9931, 0.3095, 0.9323], ["O", 0.1767, 0.3555, 0.6675], ["O", 0.1572, 0.6252, 0.7646], ["O", 0.92, 0.032, 0.7882], ["O", 0.6467, 0.4091, 0.9029], ["Zr", 0.0259, 0.2149, 0.6937], ["O", 0.6761, 0.7351, 0.9028], ["O", 0.9889, 0.6586, 0.7193], ["O", 0.1819, 0.8373, 0.6673], ["O", 0.1849, 0.7989, 0.9586], ["O", 0.8827, 0.697, 0.8942], ["O", 0.1331, 0.2592, 0.9032], ["O", 0.5629, 0.9117, 0.7814], ["O", 0.6977, 0.719, 0.7838], ["O", 0.6203, 0.305, 0.9606], ["Zr", 0.5788, 0.6192, 0.7476], ["Sr", 0.5859, 0.2952, 0.7615], ["O", 0.0491, 0.8916, 0.8326], ["O", 0.6394, 0.023, 0.7196], ["O", 0.6767, 0.5548, 0.7193], ["O", 0.8384, 0.1951, 0.959], ["O", 0.3282, 0.8347, 0.7207], ["Zr", 0.1991, 0.6635, 0.9326], ["O", 0.5041, 0.5059, 0.9616], ["O", 0.0198, 0.6064, 0.8527], ["Zr", 0.5099, 0.666, 0.9335], ["O", 0.4549, 0.492, 0.9064], ["O", 0.4034, 0.7288, 0.9047], ["O", 0.437, 0.4067, 0.7523], ["Zr", 0.3154, 0.99, 0.6942], ["O", 0.002, 0.0503, 0.668], ["Sr", 0.528, 0.6413, 0.8244], ["Zr", 0.8652, 0.8437, 0.8112], ["O", 0.1682, 0.9692, 0.7264], ["O", 0.961, 0.5004, 0.6662], ["O", 0.1915, 0.2369, 0.7243], ["Zr", 0.672, 0.571, 0.8809], ["O", 0.0426, 0.4927, 0.9579], ["Zr", 0.7975, 0.0417, 0.877], ["Zr", 0.0016, 0.4009, 0.862], ["Zr", 0.8595, 0.5161, 0.8228], ["O", 0.2093, 0.7804, 0.8957], ["Zr", 0.0787, 0.0586, 0.7532], ["O", 0.6575, 0.343, 0.6677], ["O", 0.3994, 0.6045, 0.7778], ["O", 0.8403, 0.1896, 0.6708], ["Sr", 0.4311, 0.3509, 0.6954], ["O", 0.6708, 0.815, 0.9576], ["O", 0.8097, 0.6519, 0.6647], ["O", 0.2644, 0.8885, 0.7867], ["O", 0.8699, 0.2476, 0.8924], ["Zr", 0.8696, 0.8274, 0.9287], ["O", 0.0666, 0.3858, 0.7265], ["O", 0.7611, 0.8943, 0.8414], ["O", 0.9187, 0.0533, 0.7278], ["O", 0.3778, 0.7498, 0.8307], ["O", 0.3695, 0.6978, 0.6656], ["Zr", 0.0994, 0.2238, 0.8182], ["O", 0.6541, 0.81, 0.7284], ["Zr", 0.3572, 0.7636, 0.7862], ["O", 0.5897, 0.0055, 0.8708], ["O", 0.4009, 0.5937, 0.7187], ["Zr", 0.5011, 0.3483, 0.9369], ["Sr", 0.8502, 0.838, 0.6963], ["O", 0.3478, 0.6566, 0.9599], ["Zr", 0.2622, 0.4301, 0.7479], ["O", 0.927, 0.1778, 0.8429], ["Sr", 0.6877, 0.1176, 0.8174], ["Zr", 0.9599, 0.3996, 0.7673], ["Zr", 0.1585, 0.1262, 0.9306], ["Zr", 0.28, 0.0435, 0.8166], ["O", 0.2365, 0.1877, 0.8434], ["O", 0.0105, 0.9833, 0.9597], ["O", 0.1192, 0.3336, 0.7807], ["Zr", 0.7389, 0.9978, 0.7545], ["O", 0.9924, 0.8479, 0.7697], ["O", 0.3517, 0.217, 0.9031], ["O", 0.7642, 0.347, 0.8461], ["O", 0.3243, 0.1434, 0.6663], ["O", 0.1856, 0.3976, 0.8472], ["Sr", 0.5323, 0.2124, 0.8688], ["Zr", 0.1187, 0.7863, 0.7503], ["O", 0.8309, 0.4794, 0.7782], ["O", 0.3082, 0.9636, 0.8557], ["Zr", 0.5077, 0.8169, 0.6973], ["O", 0.5007, 0.4456, 0.8527], ["O", 0.203, 0.1412, 0.7881], ["Zr", 0.6636, 0.1854, 0.6942], ["O", 0.1332, 0.2816, 0.9588], ["O", 0.4863, 0.1681, 0.7149], ["O", 0.8778, 0.0125, 0.9114], ["O", 0.6579, 0.8388, 0.6681], ["Sr", 0.1664, 0.6008, 0.6955], ["O", 0.7972, 0.1957, 0.7692], ["Zr", 0.8247, 0.5201, 0.6943], ["O", 0.8376, 0.6844, 0.9583], ["O", 0.7816, 0.3464, 0.7211], ["O", 0.3252, 0.183, 0.9597], ["Zr", 0.3078, 0.3459, 0.8759]]}, "definitions": "The barrier for holes is the channel's valence edge less the insulator's, and that for electrons is the insulator's conduction edge less the channel's. By our own rule, the glass's valence edge passes over one filled level for every 20 anions, which in oxides usually puts it 0.2 to 0.7 eV under the highest, and with nitrogen can put it further. Its conduction edge passes over up to as many empty levels that are spread over fewer than ten atoms.", "run_times": ["r²SCAN and HSE06 on the channel's crystal (4 atoms): 11 s on 16 vCPUs (Intel Xeon).", "melt, quench and vibrations of the glass with PET-MAD, 6 runs (98 atoms): 1,783 to 4,442 s each on 4 vCPUs (AMD EPYC).", "r²SCAN relaxation of the glass in the DFT code, 6 runs (98 atoms): 86 to 854 s each on 16 vCPUs (AMD EPYC).", "levels of the glass in the DFT code, once with HSE06 and twice with dielectric-dependent PBE0, 6 runs (98 atoms): 192 to 297 s each on 16 vCPUs (AMD EPYC, Intel Xeon).", "melt and quench of the insulator on the channel with PET-MAD, 10 runs (275 atoms): 1,484 to 3,300 s each on 16 vCPUs (AMD EPYC).", "r²SCAN relaxation of the stack in the DFT code, 10 runs (365 atoms): 308 to 702 s each on 16 vCPUs (AMD EPYC, Intel Xeon)."]}